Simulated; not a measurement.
{"formula": "K2Mn2Br7", "space_group": "P-1", "property": "band gap", "method": {"name": "HSE06, without phonons or spin–orbit coupling", "program": "dft", "known_error": "We have no test on such magnets, and in our tests on 44 magnetic insulators of 3d metals HSE06 missed the measured gap by 0.7 eV on average."}, "notes": ["Those differ slightly, which adds to the error of any difference between the runs, and can by itself fail a check.", "Whether the gap is direct is judged in the zone of the magnetic cell, which is twice as large as the crystal's primitive cell and folds its bands.", "HSE06 can hold up moments and open a false gap in a compound that is really a metal, as many with one d electron or a mixed valence are.", "The remaining notes are on the crystal's structure and ground state.", "r²SCAN+U+rVV10 can choose the wrong magnetic order, or give one to a crystal that really has none."], "structure": {"cell": {"a": 5.97, "b": 7.669, "c": 8.353, "alpha": 69.62, "beta": 89.08, "gamma": 88.39}, "sites": [["K", "2i", 0.2199, 0.5328, 0.2404], ["Mn", "2i", 0.1572, 0.9967, 0.7001], ["Br", "1a", 0, 0, 0], ["Br", "2i", 0.2528, 0.0105, 0.3895], ["Br", "2i", 0.2726, 0.6659, 0.8348], ["Br", "2i", 0.2758, 0.3189, 0.644]], "relaxed_in": "r²SCAN+U+rVV10 (U = 1.7 eV on Mn)", "starting_structure": "a calculated one from the Alexandria database"}, "values": {"band_gap_eV": 0.65, "gap_type": "indirect", "least_direct_gap_eV": 0.73, "sizes_of_the_largest_moments_within_atomic_spheres_μB": {"Mn": 4.24, "Br": 0.14}}, "ground_state": {"method": "r²SCAN+U+rVV10", "program": "dft", "energy_above_hull_meV_per_atom": 92, "band_gap_eV": 0.33, "magnetic_order": "antiferromagnetic"}, "notes_on_the_results": {"notes": ["The remaining notes are on the crystal's structure and ground state.", "The crystal's relaxation began in space group C2/m with 11 atoms in the primitive cell, and didn't keep that symmetry."]}, "run_times": {"this_property": ["HSE06 single point with band energies (22 atoms, 12 k-points, bands at 9 k-points, spin-polarised): 96 s on 32 vCPUs (Intel Xeon).", "PBEsol+U single point (22 atoms, 4 k-points, spin-polarised): 48 s on 4 vCPUs (Intel Xeon).", "PBEsol+U single point (22 atoms, 4 k-points, spin-polarised): 4 s on 16 vCPUs (Intel Xeon).", "PBEsol+U search for the lowest filling of the orbitals (22 atoms, 4 k-points, spin-polarised, light settings): 15 s on 4 vCPUs (Intel Xeon).", "HSE06 single point with band energies (22 atoms, 12 k-points, bands at 9 k-points, spin-polarised): 37 min on 32 vCPUs (Intel Xeon).", "Together these used 21 vCPU-hours."]}}